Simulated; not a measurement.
{"property": "hyperfine couplings of a paramagnetic defect, as ESR and ENDOR would see them", "host": "Hf₀.₅Zr₀.₅O₂ in hafnia's polar orthorhombic form, with Hf and Zr in alternate (001) planes", "formula": "HfZrO4", "defect": "Ga on a site of Hf next to La on a site of Hf", "symbol": "Ga_Hf–La_Hf", "charge": -1, "spin_S": "1/2", "method": "Every coupling is calculated by DFT, and not measured, in the plane-wave PAW program VASP 6.6.1 (a patched build), with the tensors as in Szász, Hornos, Marsman and Gali (Phys. Rev. B 88, 075202). Each is under its method's name: the screened hybrid HSE06; DD-PBE0, an unscreened hybrid with a share of 1/ε∞ = 0.205 of exact exchange (with ε∞ from r²SCAN in our DFT code); the meta-GGA r²SCAN; or the GGA PBEsol. With less exact exchange a trapped carrier tends to spread further. The cell has 144 sites, on r²SCAN's lattice from our DFT code, with the Γ point alone, a cutoff of 405 eV and the PAW files Ga_d_GW, Hf_sv, La_GW, O and Zr_sv_GW. The starting structure and the spin came from an earlier search over sites, shapes and spins, in r²SCAN and HSE06 in our DFT code. HSE06 relaxed it at that spin, aiming at forces under 0.05 eV/Å. Each method was then made self-consistent at that one structure and spin, from HSE06's orbitals. The contact term includes VASP's perturbative term for the core's polarisation at O, which VASP finds with a GGA's potential in every method. It leaves out the frozen core's polarisation at Ga, Hf, La and Zr. No quadrupole coupling is given for La and Hf, as the field gradient there depends too much on the PAW file or on spin–orbit coupling. The calculation is scalar-relativistic, with no spin–orbit coupling, and so has no g shift and no orbital term. It has no vibrations either. Nuclear spins, moments and abundances are from EasySpin's table, after Stone (IAEA INDC(NDS)-0658 and 0650).", "lab_check": "For nuclei other than transition-metal guests' own, the method passed its check against 73 measured couplings of 45 centres: HSE06's median error in a coupling's size was 7%, with 65 within 30%. DD-PBE0's was 7%, r²SCAN's 10% and PBEsol's 19%. HSE06's median error in 16 measured quadrupole couplings' sizes was 8%, and 58 of 71 centres had the point group of their source's model. Signs weren't checked, and many of the measured values were read from abstracts or from others' tables. Another 8 measured centres have no finished calculation.", "known_error": "In tests in HSE06 on a few centres, the largest coupling of the atom with the most spin changed by up to 7% in a cell twice as large (5 centres, in SiC, AlN, Si₃N₄ and HfO₂), by up to 3% with a higher cutoff and finer grids (9 centres), and by under 1% when relaxed further (10). In the first two of those tests, weaker couplings changed by up to 11% and 6%. All of those were at the Γ point. For five more centres in smaller cells of InGaZnO₄, In₂O₃ and ZnO, three of them at a mean-value point, the higher cutoff and finer grids changed none by over 4%. In narrower gaps the spin reaches further, and the errors are larger: for Se⁺ in Si, in PBEsol, 512 sites on a mesh changed the nearest Si's coupling by about 20%, and a weaker one by over a factor of two. Each PAW file was tested on a few small radicals or free ions, against all-electron X2C in PySCF in the same functional, with the coupling's operator by our own code. Each isotope below has VASP's error in a for the worst test with s-like spin, and for the worst with pure p or d spin, whose a comes from polarisation alone, where there was such a test. Those errors are percentages of the all-electron HSE06 value, and a positive one lies on the side away from zero. With p or d spin, much of r²SCAN's and PBEsol's difference from HSE06 in a is this error in the core's treatment, so b and the atoms' spins compare the functionals more fairly. The field gradients weren't tested in that way. Quadrupole couplings of B, Zn, Ga, Ge and In may be somewhat off. Searching 61 defects again, with three times the random moves, found a lower state at 7 of their 183 stable charges (4%).", "definitions": "Couplings are for H = S·A·I, with the state's whole spin S, and include the sign of the isotope's magnetic moment. The isotropic part a is the contact term. The axial part b is half of the dipolar principal value of largest size, so an axial tensor has a + 2b along its axis and a − b across it. At g = 2, 28.0 MHz splits a line by 1 mT. Vzz is the electric field gradient's principal value of largest size, and η is |Vxx − Vyy|/|Vzz|. In the methods other than HSE06, b and Vzz are from the principal values whose axes lie nearest to HSE06's. An atom's spin is the net spin, in electrons, of all the space that is nearer to it than to any other atom, so a vacancy's is shared among its neighbours. The parts by angular momentum are those within its PAW sphere, which misses much of a diffuse orbital and can take in some of a neighbour's. Places are in Å from the defect's middle. They and the axes are in the Cartesian frame of the primitive cell below. A small v is a vacancy.", "notes": ["In the search this charge was never the lowest, at any Fermi level in the gap, so it would be seen only out of equilibrium, as after light or irradiation.", "A small a of Zr is rough, and wasn't used in finding the point group. The couplings were calculated with VASP's fine grid doubled. "], "structure_in_HSE06": {"in_words": "One La lies on a 7-fold site of Hf, with 8 O at 2.31 to 2.93 Å. One Ga lies 0.40 Å from a 7-fold site of Hf, with 4 O at 1.88 to 1.93 Å. Those two atoms are 3.50 Å apart.", "atoms_as_element_x_y_z_spin": ["La 1.33 -1.13 -0.13 0.02", "Ga -1.33 1.13 0.13 -0.01", "O -2.02 -0.35 -0.80 0.00", "O -2.49 2.28 1.07 0.00", "O -0.54 0.26 1.64 0.00", "O 0.32 0.97 -0.87 0.44", "O -0.01 -2.45 1.21 0.00", "O 3.33 -0.23 -0.93 0.00", "O 2.09 -0.26 1.93 0.00", "O -0.22 -2.43 -1.47 0.00", "O 0.12 2.80 1.20 0.00", "O 2.62 -2.77 -1.46 0.00", "O 2.76 -2.71 1.17 0.01", "O -2.78 2.44 -1.46 0.00", "O 0.08 2.95 -1.49 0.52", "O -3.23 -0.35 1.68 0.00"]}, "spin_on_all_atoms_by_element": {"HSE06": {"Ga": -0.01, "Hf": -0.01, "La": 0.02, "O": 1.01, "Zr": -0.01}, "DD-PBE0": {"Ga": -0.01, "Hf": -0.01, "La": 0.02, "O": 1.01, "Zr": -0.01}, "r²SCAN": {"Ga": -0.01, "Hf": -0.01, "La": 0.02, "O": 1.0, "Zr": -0.01}, "PBEsol": {"Ga": 0.0, "Hf": -0.01, "La": 0.02, "O": 0.99, "Zr": 0.0}}, "isotopes": {"¹³⁹La": {"I": "7/2", "γ/2π_MHz/T": 6.061, "Q_barn": 0.2, "natural_abundance_percent": 99.91, "tests_on_radicals": {"with pure d spin": "none", "with s-like spin": {"all_electron_a_in_HSE06_MHz": 2920, "VASP's_error_percent": {"HSE06": -8, "r²SCAN": -11, "PBEsol": -17}}, "VASP's_error_in_b_in_HSE06_percent": -2}}, "⁶⁹Ga": {"I": "3/2", "γ/2π_MHz/T": 10.248, "Q_barn": 0.171, "natural_abundance_percent": 60.108, "tests_on_radicals": {"with s-like spin": {"all_electron_a_in_HSE06_MHz": 1783, "VASP's_error_percent": {"HSE06": -1, "r²SCAN": -3, "PBEsol": 0}}, "with pure p spin": {"all_electron_a_in_HSE06_MHz": -310, "VASP's_error_percent": {"HSE06": 22, "r²SCAN": 31, "PBEsol": 5}}, "VASP's_error_in_b_in_HSE06_percent": -2}}, "¹⁷O": {"I": "5/2", "γ/2π_MHz/T": -5.774, "Q_barn": -0.0256, "natural_abundance_percent": 0.038, "tests_on_radicals": {"with s-like spin": {"all_electron_a_in_HSE06_MHz": -275, "VASP's_error_percent": {"HSE06": 3, "r²SCAN": 15, "PBEsol": 6}}, "with pure p spin": {"all_electron_a_in_HSE06_MHz": -58.8, "VASP's_error_percent": {"HSE06": 5, "r²SCAN": 69, "PBEsol": 19}}, "VASP's_error_in_b_in_HSE06_percent": 2}}, "⁹¹Zr": {"I": "5/2", "γ/2π_MHz/T": -3.975, "Q_barn": -0.176, "natural_abundance_percent": 11.22, "tests_on_radicals": {"with pure d spin": {"all_electron_a_in_HSE06_MHz": 241, "VASP's_error_percent": {"HSE06": 16, "r²SCAN": 58}}, "with s-like spin": {"all_electron_a_in_HSE06_MHz": -255, "VASP's_error_percent": {"HSE06": -12, "r²SCAN": -9, "PBEsol": -10}}, "VASP's_error_in_b_in_HSE06_percent": 0}}, "¹⁷⁷Hf": {"I": "7/2", "γ/2π_MHz/T": 1.728, "Q_barn": 3.37, "natural_abundance_percent": 18.6, "tests_on_radicals": {"with pure d spin": "none", "with s-like spin": {"all_electron_a_in_HSE06_MHz": 511, "VASP's_error_percent": {"HSE06": 10, "r²SCAN": 10, "PBEsol": 12}}, "VASP's_error_in_b_in_HSE06_percent": -7}}}, "about_the_shells": "No symmetry was imposed on the runs. The approximate point group has those of the crystal's operations that keep the nearby atoms within 0.07 Å (0.2 Å in a flexible network, if its bonds match), and the main spins and their couplings within 15%, in HSE06 or on a mesh if one was run. Spins and tensors are averaged over it, since the supercell and its k-point often have less symmetry than the defect. Where they split like nuclei by more than that, the group found is too low. A shell is the nuclei of one element that lie about as far from the defect's middle and whose principal values match within about 5% of the largest, by symmetry or by chance. Its values are their mean, and its place, neighbours and axis are those of one of them. Only the defect's own atoms, those with the most spin and the most strongly coupled are given, and none that lies nearly as close to the defect's image in the next cell. The values are for one frozen structure, whose spin can be gathered on fewer atoms than ESR finds. A real centre that hops or tunnels between like distortions shows their average, and one on another of the host's sites may differ.", "approximate_point_group": "C1", "shells": [{"nucleus": "¹³⁹La", "count": 1, "role": "the defect's own", "place_Å": "1.33 -1.13 -0.13", "from_the_nearest_atom_with_the_most_spin_Å": 4.48, "neighbours": "8 O at 2.31 to 2.93 Å", "spin_on_each_atom": {"HSE06": 0.017, "DD-PBE0": 0.018, "r²SCAN": 0.019, "PBEsol": 0.021}, "spin_in_its_sphere_in_HSE06": {"s": 0.002, "p": 0.009, "d": 0.004, "f": 0.003}, "isotropic_a_MHz": {"HSE06": 81.5, "DD-PBE0": 81.2, "r²SCAN": 93.8, "PBEsol": 73.0}, "axial_b_MHz": {"HSE06": 23.6, "DD-PBE0": 24.0, "r²SCAN": 25.0, "PBEsol": 26.6}, "principal_values_in_HSE06_MHz": [129, 58.1, 57.6], "axis_of_b_in_HSE06": "-0.46 0.82 -0.33"}, {"nucleus": "⁶⁹Ga", "count": 1, "role": "the defect's own", "place_Å": "-1.33 1.13 0.13", "from_the_nearest_atom_with_the_most_spin_Å": 2.81, "neighbours": "4 O at 1.88 to 1.93 Å", "spin_on_each_atom": {"HSE06": -0.007, "DD-PBE0": -0.006, "r²SCAN": -0.006, "PBEsol": -0.004}, "spin_in_its_sphere_in_HSE06": {"s": -0.002, "p": -0.004}, "isotropic_a_MHz": {"HSE06": -39.7, "DD-PBE0": -37.4, "r²SCAN": -39.1, "PBEsol": -33.1}, "axial_b_MHz": {"HSE06": -0.74, "DD-PBE0": -0.65, "r²SCAN": -0.69, "PBEsol": -0.39}, "principal_values_in_HSE06_MHz": [-41.2, -39.2, -38.8], "axis_of_b_in_HSE06": "-0.54 -0.48 0.69", "quadrupole_coupling_eQVzz/h_MHz": {"HSE06": -32.1, "DD-PBE0": -31.9, "r²SCAN": -31.3, "PBEsol": -30.5}, "η_in_HSE06": 0.85}, {"nucleus": "¹⁷O", "count": 1, "role": "the one with the most spin in HSE06", "place_Å": "0.08 2.95 -1.49", "neighbours": "1 O at 2.09 Å, 1 Hf at 2.13 Å and 2 Zr at 2.15 to 2.24 Å", "spin_on_each_atom": {"HSE06": 0.519, "DD-PBE0": 0.511, "r²SCAN": 0.492, "PBEsol": 0.454}, "spin_in_its_sphere_in_HSE06": {"s": 0.014, "p": 0.441}, "isotropic_a_MHz": {"HSE06": -83.3, "DD-PBE0": -77.8, "r²SCAN": -104, "PBEsol": -56.7}, "core's_part_of_a_in_HSE06_MHz": 71.6, "axial_b_MHz": {"HSE06": -83.5, "DD-PBE0": -82.2, "r²SCAN": -79.5, "PBEsol": -70.9}, "principal_values_in_HSE06_MHz": [-250, 0.71, -0.24], "axis_of_b_in_HSE06": "0.06 0.93 -0.37", "quadrupole_coupling_eQVzz/h_MHz": {"HSE06": -8.36, "DD-PBE0": -8.21, "r²SCAN": -7.81, "PBEsol": -6.93}, "η_in_HSE06": 0.24}, {"nucleus": "¹⁷O", "count": 1, "place_Å": "0.32 0.97 -0.87", "from_the_nearest_atom_with_the_most_spin_Å": 2.09, "neighbours": "1 Ga at 1.93 Å, 1 O at 2.09 Å, 1 Zr at 2.13 Å and 1 La at 2.44 Å", "spin_on_each_atom": {"HSE06": 0.438, "DD-PBE0": 0.435, "r²SCAN": 0.426, "PBEsol": 0.404}, "spin_in_its_sphere_in_HSE06": {"s": 0.012, "p": 0.376}, "isotropic_a_MHz": {"HSE06": -75.2, "DD-PBE0": -70.2, "r²SCAN": -91.2, "PBEsol": -51.6}, "core's_part_of_a_in_HSE06_MHz": 61.6, "axial_b_MHz": {"HSE06": -71.3, "DD-PBE0": -70.7, "r²SCAN": -69.3, "PBEsol": -63.1}, "principal_values_in_HSE06_MHz": [-218, -4.14, -3.66], "axis_of_b_in_HSE06": "-0.11 0.97 -0.20", "quadrupole_coupling_eQVzz/h_MHz": {"HSE06": 6.39, "DD-PBE0": 6.32, "r²SCAN": 6.03, "PBEsol": 5.72}, "η_in_HSE06": 0.91}, {"nucleus": "¹⁷O", "count": 1, "place_Å": "0.62 5.41 -0.80", "from_the_nearest_atom_with_the_most_spin_Å": 2.62, "neighbours": "2 Hf at 2.07 to 2.12 Å and 1 Zr at 2.15 Å", "spin_on_each_atom": {"HSE06": 0.035, "DD-PBE0": 0.038, "r²SCAN": 0.05, "PBEsol": 0.066}, "spin_in_its_sphere_in_HSE06": {"s": 0.001, "p": 0.032}, "isotropic_a_MHz": {"HSE06": -7.14, "DD-PBE0": -6.88, "r²SCAN": -9.94, "PBEsol": -5.88}, "core's_part_of_a_in_HSE06_MHz": 5.23, "axial_b_MHz": {"HSE06": -6.31, "DD-PBE0": -6.71, "r²SCAN": -8.49, "PBEsol": -10.4}, "principal_values_in_HSE06_MHz": [-19.8, -0.92, -0.75], "axis_of_b_in_HSE06": "0.34 0.79 0.52", "quadrupole_coupling_eQVzz/h_MHz": {"HSE06": 1.68, "DD-PBE0": 1.6, "r²SCAN": 1.38, "PBEsol": 1.14}, "η_in_HSE06": 0.44}, {"nucleus": "⁹¹Zr", "count": 1, "place_Å": "1.15 1.45 -2.77", "from_the_nearest_atom_with_the_most_spin_Å": 2.24, "neighbours": "7 O at 2.05 to 2.24 Å", "spin_on_each_atom": {"HSE06": -0.015, "DD-PBE0": -0.014, "r²SCAN": -0.013, "PBEsol": -0.009}, "spin_in_its_sphere_in_HSE06": {"s": -0.003, "p": -0.001, "d": -0.011}, "isotropic_a_MHz": {"HSE06": 13.9, "DD-PBE0": 12.9, "r²SCAN": 12.1, "PBEsol": 10.2}, "axial_b_MHz": {"HSE06": 0.55, "DD-PBE0": 0.5, "r²SCAN": 0.49, "PBEsol": 0.38}, "principal_values_in_HSE06_MHz": [15.0, 13.7, 13.0], "axis_of_b_in_HSE06": "0.78 -0.30 -0.56", "quadrupole_coupling_eQVzz/h_MHz": {"HSE06": -18.4, "DD-PBE0": -18.4, "r²SCAN": -18.4, "PBEsol": -18.2}, "η_in_HSE06": 0.89}, {"nucleus": "⁹¹Zr", "count": 1, "place_Å": "-1.54 3.72 -2.68", "from_the_nearest_atom_with_the_most_spin_Å": 2.15, "neighbours": "7 O at 2.05 to 2.32 Å", "spin_on_each_atom": {"HSE06": 0.006, "DD-PBE0": 0.006, "r²SCAN": 0.006, "PBEsol": 0.008}, "spin_in_its_sphere_in_HSE06": {"s": 0.001, "p": 0.002, "d": 0.001}, "isotropic_a_MHz": {"HSE06": -7.16, "DD-PBE0": -7.04, "r²SCAN": -6.26, "PBEsol": -5.53}, "axial_b_MHz": {"HSE06": -3.82, "DD-PBE0": -3.87, "r²SCAN": -4.03, "PBEsol": -4.15}, "principal_values_in_HSE06_MHz": [-14.8, -3.6, -3.08], "axis_of_b_in_HSE06": "0.86 0.10 0.50", "quadrupole_coupling_eQVzz/h_MHz": {"HSE06": 26.6, "DD-PBE0": 26.5, "r²SCAN": 25.8, "PBEsol": 25.9}, "η_in_HSE06": 0.67}, {"nucleus": "¹⁷⁷Hf", "count": 1, "place_Å": "1.52 3.69 -0.11", "from_the_nearest_atom_with_the_most_spin_Å": 2.13, "neighbours": "7 O at 2.07 to 2.19 Å", "spin_on_each_atom": {"HSE06": -0.008, "DD-PBE0": -0.007, "r²SCAN": -0.008, "PBEsol": -0.006}, "spin_in_its_sphere_in_HSE06": {"p": -0.001, "d": -0.007}, "isotropic_a_MHz": {"HSE06": -11.9, "DD-PBE0": -11.5, "r²SCAN": -12.3, "PBEsol": -10.8}, "axial_b_MHz": {"HSE06": -0.37, "DD-PBE0": -0.35, "r²SCAN": -0.37, "PBEsol": -0.29}, "principal_values_in_HSE06_MHz": [-12.6, -11.6, -11.3], "axis_of_b_in_HSE06": "0.72 0.33 0.61"}], "agreement_between_methods": {"about": "Each is against HSE06. The overlap is 1 − Σ|s − s′|/Σ(|s| + |s′|) over all atoms, and is 1 where their spins are the same. The counts and the mean are over the shells above that have a principal value of 5 MHz or more in HSE06, and the mean is of the changes' sizes, in the principal value whose axis lies nearest to that of HSE06's largest. DD-PBE0 has nearly HSE06's share of exact exchange in this host, so their agreement is little test.", "DD-PBE0": {"overlap_of_the_atoms'_spins": 0.99, "shells_with_the_same_sign_of_a": "8 of 8", "same_strongest_shell": true, "mean_change_in_the_largest_principal_value_percent": 3}, "r²SCAN": {"overlap_of_the_atoms'_spins": 0.96, "shells_with_the_same_sign_of_a": "8 of 8", "same_strongest_shell": true, "mean_change_in_the_largest_principal_value_percent": 10}, "PBEsol": {"overlap_of_the_atoms'_spins": 0.91, "shells_with_the_same_sign_of_a": "8 of 8", "same_strongest_shell": true, "mean_change_in_the_largest_principal_value_percent": 17}}, "host_crystal": {"space_group": "Pc", "primitive_cell_Å": ["0.0000 5.0511 0.0000", "-0.0077 0.0000 5.0781", "5.2654 0.0000 -0.0080"], "supercell_matrix": [[-2, 1, -1], [1, -2, -1], [-1, -2, 1]], "nearest_image_Å": 12.5}, "run_times": ["a rough start in PBEsol or PBEsol+U, an HSE06 relaxation, and the couplings in HSE06 and then in the three other methods, in VASP (144 atoms): 9,694 s on 16 vCPUs (Intel Xeon)."]}